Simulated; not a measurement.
{"material": "Os(0001) on N-ended Ta₂N(0001) (ε-Fe₂N structure)", "family": "metal films on conducting carbides and nitrides", "design": {"metal": "Os(0001)", "substrate": "Ta2N(0001):N"}, "interface": "Os(0001) on N-ended Ta₂N(0001) (ε-Fe₂N structure)", "metal_structure": "hcp", "model": "A clean film on a clean face, at 0 K. It is strained to a common cell with at least six of its atoms to a layer, and never to a smaller one or a multiple of that, even where the two lattices match, so it usually meets the face at many different sites. The work of adhesion is the work to part them, or twice the metal's surface energy if that is less. The contact angle follows from it by the Young–Dupré equation.", "method": "r²SCAN+rVV10 with PAW at 450 eV, in the DFT code. The learned potential PET-MAD searched for the face's reconstruction and the film's placing, and DFT relaxed the lowest that it found, with the ceramic's lower half held and the film's outer layers rigid. There is no dipole correction. Each material's crystal and surface energy, and an insulator's band edges, were calculated once beforehand, and aren't among this design's timed runs.", "check_against_measurements": {"summary": "The work of adhesion was compared with published wetting, mostly read at second hand (Samsonov 1980, Xiao 1996, Nicholas 1998, Frage 2002, and others). Nearly all is of liquid drops, whose works were divided by 0.78, the median ratio of the liquids' measured tensions to the calculated surface energies. Only six pairs on these crystals were scored, too few for a verdict. Changes between Ag, Cu, Co and Ni on TiN were 0.89 J/m² off, against 1.68 for predicting none. The one change of substrate was 2.7 J/m² off, against a single doubtful angle for Co on ZrN, so the least change is supported only for a change of metal. On TiN and TiC, Ag, Cu, Co and Sn came out 0.5 to 1.2 J/m² too high. Pairs that reacted in the laboratory or were disputed were left out, though some are allowed here, such as Co on TiC. The angle was not scored, and the height is unchecked. Those six are all on the rock salt structure. Two that were found later, Cu on Mo₂C and Ag on Ti₂SnC, were missed by 0.1 and 0.2 J/m². The second was calculated to wet fully, so its value is just twice silver's surface energy. The other structures are unchecked, as are films of Sb, Bi and compounds.", "properties": {"work of adhesion": {"bar": "missed, with an error in a change of 1.30 J/m² where at most 0.45 was allowed, on 4 independent changes where 8 were needed", "least_change_taken_as_resolved": "1.5 J/m²"}}}, "warnings": ["This face's ending names its highest atoms, or an ionic crystal's highest cation, which needn't make up its whole outer plane."], "work_of_adhesion_J_per_m2": 2.95, "work_to_part_J_per_m2": 2.95, "work_to_part_before_sides_relax_J_per_m2": 3.84, "work_to_part_by_PET_MAD_J_per_m2": 2.48, "contact_angle_degrees": 101, "metal_surface_energy_J_per_m2": 3.64, "ceramic_surface_energy_mean_of_both_faces_J_per_m2": 3.24, "first_layer_above_highest_ceramic_atom_angstrom": 1.35, "first_layer_to_nearest_ceramic_atom": {"Os–Ta": {"least_angstrom": 2.77, "mean_angstrom": 2.95}, "Os–N": {"least_angstrom": 1.97, "mean_angstrom": 2.21}}, "in_the_top_angstrom_of_a_cell_of_the_bare_face": "2 N and 3 Ta", "area_angstrom2": 144.8, "film_principal_strains": [0.0617, -0.0398], "angle_as_laid_between_film_shortest_in_plane_bond_and_face_shortest_repeat_degrees": 0.0, "k_mesh": [5, 1, 1], "crystals": ["Ta₂N is indexed in P-31m, with a = 5.279 Å, c = 4.921 Å, as DFT relaxed it. It started from the Materials Project's entry mp-1079438, which PET-MAD relaxed first."], "structure_relaxed_by_PET_MAD": {"cell_angstrom": [[5.279, 0.0, 0.0], [-0.0, 27.43, 0.0], [0.0, 0.0, 27.537]], "elements": ["Ta", "Ta", "Ta", "Ta", "Ta", "Ta", "Ta", "Ta", "Ta", "Ta", "Ta", "Ta", "Ta", "Ta", "Ta", "Ta", "Ta", "Ta", "N", "N", "N", "N", "N", "N", "Ta", "Ta", "Ta", "Ta", "Ta", "Ta", "Ta", "Ta", "Ta", "Ta", "Ta", "Ta", "Ta", "Ta", "Ta", "Ta", "Ta", "Ta", "N", "N", "N", "N", "N", "N", "N", "N", "N", "N", "N", "N", "Ta", "Ta", "Ta", "Ta", "Ta", "Ta", "Ta", "Ta", "Ta", "Ta", "Ta", "Ta", "Ta", "Ta", "Ta", "Ta", "Ta", "Ta", "N", "N", "N", "N", "N", "N", "Ta", "Ta", "Ta", "Ta", "Ta", "Ta", "Ta", "Ta", "Ta", "Ta", "Ta", "Ta", "Ta", "Ta", "Ta", "Ta", "Ta", "Ta", "N", "N", "N", "N", "N", "N", "N", "N", "N", "N", "N", "N", "Os", "Os", "Os", "Os", "Os", "Os", "Os", "Os", "Os", "Os", "Os", "Os", "Os", "Os", "Os", "Os", "Os", "Os", "Os", "Os", "Os", "Os", "Os", "Os", "Os", "Os", "Os", "Os", "Os", "Os", "Os", "Os", "Os", "Os", "Os", "Os", "Os", "Os", "Os", "Os", "Os", "Os", "Os", "Os", "Os", "Os", "Os", "Os", "Os", "Os", "Os", "Os", "Os", "Os", "Os", "Os", "Os", "Os", "Os", "Os", "Os", "Os", "Os", "Os", "Os", "Os", "Os", "Os", "Os", "Os", "Os", "Os", "Os", "Os", "Os", "Os", "Os", "Os", "Os", "Os", "Os", "Os", "Os", "Os", "Os", "Os", "Os", "Os"], "positions_angstrom": [[1.722, 2.978, 5.5], [4.362, 7.549, 5.5], [1.722, 12.121, 5.5], [4.362, 16.693, 5.5], [1.722, 21.264, 5.5], [4.362, 25.836, 5.5], [4.36, 1.595, 5.501], [1.721, 6.167, 5.501], [4.36, 10.738, 5.501], [1.721, 15.31, 5.501], [4.36, 19.882, 5.501], [1.721, 24.454, 5.501], [1.843, 27.429, 5.504], [4.483, 4.571, 5.504], [1.843, 9.143, 5.504], [4.483, 13.714, 5.504], [1.843, 18.286, 5.504], [4.482, 22.858, 5.504], [0.001, 0.0, 6.625], [2.64, 4.572, 6.625], [0.001, 9.144, 6.625], [2.64, 13.715, 6.625], [0.001, 18.287, 6.625], [2.64, 22.859, 6.625], [0.874, 1.514, 7.87], [3.513, 6.085, 7.87], [0.874, 10.657, 7.87], [3.513, 15.229, 7.87], [0.874, 19.8, 7.87], [3.513, 24.372, 7.87], [3.513, 3.058, 7.87], [0.874, 7.63, 7.87], [3.513, 12.202, 7.87], [0.874, 16.774, 7.87], [3.513, 21.345, 7.87], [0.874, 25.917, 7.87], [3.531, 0.0, 7.868], [0.892, 4.572, 7.868], [3.531, 9.143, 7.868], [0.892, 13.715, 7.868], [3.531, 18.287, 7.868], [0.892, 22.858, 7.868], [2.639, 1.524, 9.115], [5.279, 6.096, 9.115], [2.639, 10.667, 9.115], [5.279, 15.239, 9.115], [2.639, 19.811, 9.115], [5.279, 24.382, 9.115], [-0.0, 3.048, 9.115], [2.64, 7.62, 9.115], [-0.0, 12.191, 9.115], [2.639, 16.763, 9.115], [-0.0, 21.335, 9.115], [2.639, 25.906, 9.115], [1.771, 3.036, 10.358], [4.407, 7.622, 10.379], [1.753, 12.187, 10.356], [4.381, 16.762, 10.361], [1.754, 21.332, 10.397], [4.419, 25.889, 10.392], [4.419, 1.517, 10.364], [1.765, 6.105, 10.368], [4.401, 10.675, 10.395], [1.747, 15.252, 10.382], [4.377, 19.807, 10.352], [1.759, 24.353, 10.355], [1.795, -0.019, 10.4], [4.42, 4.57, 10.364], [1.773, 9.146, 10.4], [4.399, 13.723, 10.373], [1.745, 18.289, 10.357], [4.405, 22.85, 10.4], [0.045, -0.016, 11.583], [2.656, 4.576, 11.54], [-0.004, 9.157, 11.598], [2.635, 13.746, 11.567], [-0.033, 18.29, 11.562], [2.628, 22.852, 11.611], [0.907, 1.51, 12.821], [3.526, 6.047, 12.843], [0.859, 10.634, 12.922], [3.46, 15.224, 12.931], [0.803, 19.843, 12.751], [3.449, 24.437, 12.777], [3.529, 3.096, 12.817], [0.861, 7.649, 12.838], [3.487, 12.203, 12.747], [0.833, 16.772, 12.781], [3.469, 21.369, 12.917], [0.869, 25.986, 13.005], [3.554, 0.009, 12.774], [0.927, 4.542, 12.793], [3.534, 9.124, 12.882], [0.883, 13.672, 12.806], [3.505, 18.284, 12.836], [0.884, 22.89, 12.888], [2.708, 1.558, 13.745], [0.057, 6.049, 13.873], [2.703, 10.717, 13.91], [0.026, 15.2, 13.734], [2.544, 19.778, 13.723], [-0.092, 24.405, 13.72], [0.021, 3.021, 13.908], [2.636, 7.544, 13.809], [-0.096, 12.188, 13.853], [2.508, 16.79, 14.004], [0.041, 21.214, 14.185], [2.845, 26.005, 14.194], [0.333, 1.947, 15.637], [2.988, 1.945, 15.668], [2.04, 4.576, 15.55], [0.613, 6.839, 15.676], [4.656, 4.524, 15.246], [3.231, 7.052, 15.676], [2.177, 9.552, 15.575], [0.818, 12.073, 15.654], [4.859, 9.362, 15.452], [3.492, 11.766, 15.591], [2.44, 14.185, 15.412], [1.212, 17.071, 15.608], [5.088, 14.689, 15.64], [3.893, 17.14, 15.522], [2.601, 19.59, 15.69], [1.468, 22.052, 15.541], [5.249, 19.4, 15.507], [4.038, 22.037, 15.593], [2.787, 24.369, 15.564], [1.582, 26.993, 15.566], [5.434, 24.487, 15.668], [4.305, 26.986, 15.509], [1.688, 1.115, 17.738], [4.33, 1.091, 17.724], [3.23, 3.656, 17.711], [1.97, 6.07, 17.73], [0.576, 3.698, 17.669], [4.597, 6.09, 17.753], [3.456, 8.684, 17.705], [2.201, 11.125, 17.727], [0.804, 8.601, 17.715], [4.843, 11.024, 17.703], [3.679, 13.557, 17.683], [2.504, 16.034, 17.671], [1.063, 13.69, 17.702], [5.138, 16.216, 17.7], [3.922, 18.637, 17.716], [2.727, 21.189, 17.716], [1.259, 18.614, 17.71], [5.362, 21.077, 17.7], [4.109, 23.595, 17.723], [2.947, 26.089, 17.695], [1.484, 23.577, 17.723], [5.588, 26.137, 17.705], [0.452, 1.997, 19.881], [3.091, 1.997, 19.881], [1.891, 4.49, 19.881], [0.692, 6.984, 19.881], [4.531, 4.49, 19.881], [3.331, 6.984, 19.881], [2.131, 9.478, 19.881], [0.931, 11.971, 19.881], [4.771, 9.478, 19.881], [3.571, 11.971, 19.881], [2.371, 14.465, 19.881], [1.171, 16.958, 19.881], [5.011, 14.465, 19.881], [3.811, 16.958, 19.881], [2.611, 19.452, 19.881], [1.411, 21.946, 19.881], [5.25, 19.452, 19.881], [4.051, 21.946, 19.881], [2.851, 24.44, 19.881], [1.651, 26.933, 19.881], [5.49, 24.44, 19.881], [4.291, 26.933, 19.881], [1.731, 1.165, 22.037], [4.371, 1.165, 22.037], [3.171, 3.659, 22.037], [1.971, 6.153, 22.037], [0.532, 3.659, 22.037], [4.611, 6.153, 22.037], [3.411, 8.646, 22.037], [2.211, 11.14, 22.037], [0.772, 8.646, 22.037], [4.851, 11.14, 22.037], [3.651, 13.634, 22.037], [2.451, 16.127, 22.037], [1.011, 13.634, 22.037], [5.091, 16.127, 22.037], [3.891, 18.621, 22.037], [2.691, 21.115, 22.037], [1.251, 18.621, 22.037], [5.33, 21.115, 22.037], [4.131, 23.608, 22.037], [2.931, 26.102, 22.037], [1.491, 23.608, 22.037], [5.57, 26.102, 22.037]]}, "structure_relaxed_by_DFT": {"cell_angstrom": [[5.279, 0.0, 0.0], [-0.0, 27.43, 0.0], [0.0, 0.0, 27.537]], "elements": ["Ta", "Ta", "Ta", "Ta", "Ta", "Ta", "Ta", "Ta", "Ta", "Ta", "Ta", "Ta", "Ta", "Ta", "Ta", "Ta", "Ta", "Ta", "N", "N", "N", "N", "N", "N", "Ta", "Ta", "Ta", "Ta", "Ta", "Ta", "Ta", "Ta", "Ta", "Ta", "Ta", "Ta", "Ta", "Ta", "Ta", "Ta", "Ta", "Ta", "N", "N", "N", "N", "N", "N", "N", "N", "N", "N", "N", "N", "Ta", "Ta", "Ta", "Ta", "Ta", "Ta", "Ta", "Ta", "Ta", "Ta", "Ta", "Ta", "Ta", "Ta", "Ta", "Ta", "Ta", "Ta", "N", "N", "N", "N", "N", "N", "Ta", "Ta", "Ta", "Ta", "Ta", "Ta", "Ta", "Ta", "Ta", "Ta", "Ta", "Ta", "Ta", "Ta", "Ta", "Ta", "Ta", "Ta", "N", "N", "N", "N", "N", "N", "N", "N", "N", "N", "N", "N", "Os", "Os", "Os", "Os", "Os", "Os", "Os", "Os", "Os", "Os", "Os", "Os", "Os", "Os", "Os", "Os", "Os", "Os", "Os", "Os", "Os", "Os", "Os", "Os", "Os", "Os", "Os", "Os", "Os", "Os", "Os", "Os", "Os", "Os", "Os", "Os", "Os", "Os", "Os", "Os", "Os", "Os", "Os", "Os", "Os", "Os", "Os", "Os", "Os", "Os", "Os", "Os", "Os", "Os", "Os", "Os", "Os", "Os", "Os", "Os", "Os", "Os", "Os", "Os", "Os", "Os", "Os", "Os", "Os", "Os", "Os", "Os", "Os", "Os", "Os", "Os", "Os", "Os", "Os", "Os", "Os", "Os", "Os", "Os", "Os", "Os", "Os", "Os"], "positions_angstrom": [[1.722, 2.978, 5.5], [4.362, 7.549, 5.5], [1.722, 12.121, 5.5], [4.362, 16.693, 5.5], [1.722, 21.264, 5.5], [4.362, 25.836, 5.5], [4.36, 1.595, 5.501], [1.721, 6.167, 5.501], [4.36, 10.738, 5.501], [1.721, 15.31, 5.501], [4.36, 19.882, 5.501], [1.721, 24.454, 5.501], [1.843, 27.429, 5.504], [4.483, 4.571, 5.504], [1.843, 9.143, 5.504], [4.483, 13.714, 5.504], [1.843, 18.286, 5.504], [4.482, 22.858, 5.504], [0.001, 0.0, 6.625], [2.64, 4.572, 6.625], [0.001, 9.144, 6.625], [2.64, 13.715, 6.625], [0.001, 18.287, 6.625], [2.64, 22.859, 6.625], [0.874, 1.514, 7.87], [3.513, 6.085, 7.87], [0.874, 10.657, 7.87], [3.513, 15.229, 7.87], [0.874, 19.8, 7.87], [3.513, 24.372, 7.87], [3.513, 3.058, 7.87], [0.874, 7.63, 7.87], [3.513, 12.202, 7.87], [0.874, 16.774, 7.87], [3.513, 21.345, 7.87], [0.874, 25.917, 7.87], [3.531, 0.0, 7.868], [0.892, 4.572, 7.868], [3.531, 9.143, 7.868], [0.892, 13.715, 7.868], [3.531, 18.287, 7.868], [0.892, 22.858, 7.868], [2.639, 1.524, 9.115], [5.279, 6.096, 9.115], [2.639, 10.667, 9.115], [5.279, 15.239, 9.115], [2.639, 19.811, 9.115], [5.279, 24.382, 9.115], [0.0, 3.048, 9.115], [2.64, 7.62, 9.115], [0.0, 12.191, 9.115], [2.639, 16.763, 9.115], [0.0, 21.335, 9.115], [2.639, 25.906, 9.115], [1.768, 3.039, 10.364], [4.396, 7.613, 10.374], [1.752, 12.181, 10.351], [4.375, 16.76, 10.355], [1.757, 21.339, 10.387], [4.423, 25.899, 10.379], [4.411, 1.53, 10.364], [1.762, 6.106, 10.371], [4.406, 10.667, 10.385], [1.753, 15.246, 10.37], [4.38, 19.812, 10.358], [1.749, 24.375, 10.37], [1.786, -0.017, 10.379], [4.416, 4.577, 10.364], [1.772, 9.152, 10.387], [4.401, 13.729, 10.362], [1.751, 18.289, 10.349], [4.404, 22.848, 10.383], [0.035, -0.011, 11.567], [2.641, 4.58, 11.535], [-0.008, 9.146, 11.576], [2.64, 13.728, 11.543], [-0.02, 18.291, 11.539], [2.628, 22.851, 11.597], [0.902, 1.534, 12.767], [3.493, 6.064, 12.827], [0.864, 10.637, 12.886], [3.477, 15.222, 12.903], [0.844, 19.853, 12.723], [3.482, 24.44, 12.729], [3.526, 3.093, 12.789], [0.852, 7.611, 12.783], [3.51, 12.188, 12.723], [0.866, 16.761, 12.726], [3.492, 21.355, 12.872], [0.887, 25.988, 12.966], [3.529, 0.018, 12.761], [0.876, 4.55, 12.78], [3.509, 9.128, 12.846], [0.871, 13.678, 12.753], [3.53, 18.276, 12.816], [0.899, 22.9, 12.901], [2.68, 1.578, 13.696], [-0.0, 6.06, 13.852], [2.683, 10.726, 13.865], [0.033, 15.197, 13.676], [2.571, 19.774, 13.684], [-0.073, 24.435, 13.687], [-0.013, 3.01, 13.86], [2.597, 7.576, 13.781], [-0.063, 12.202, 13.794], [2.522, 16.801, 13.922], [0.033, 21.168, 14.178], [2.855, 26.001, 14.171], [0.333, 1.954, 15.585], [2.979, 1.928, 15.625], [2.067, 4.574, 15.492], [0.665, 6.889, 15.633], [4.689, 4.611, 15.302], [3.253, 7.044, 15.618], [2.204, 9.577, 15.556], [0.823, 12.022, 15.591], [4.872, 9.382, 15.43], [3.504, 11.804, 15.596], [2.453, 14.159, 15.356], [1.228, 17.029, 15.581], [5.123, 14.68, 15.594], [3.881, 17.086, 15.482], [2.612, 19.603, 15.66], [1.484, 22.032, 15.462], [5.24, 19.338, 15.427], [4.042, 22.042, 15.521], [2.78, 24.359, 15.489], [1.59, 27.022, 15.506], [5.428, 24.485, 15.648], [4.317, 26.973, 15.459], [1.702, 1.122, 17.683], [4.347, 1.097, 17.66], [3.242, 3.662, 17.642], [2.005, 6.075, 17.671], [0.595, 3.683, 17.615], [4.634, 6.108, 17.684], [3.478, 8.67, 17.663], [2.219, 11.118, 17.688], [0.817, 8.612, 17.652], [4.87, 11.044, 17.662], [3.689, 13.589, 17.624], [2.506, 16.032, 17.645], [1.079, 13.672, 17.654], [5.14, 16.184, 17.661], [3.943, 18.632, 17.654], [2.744, 21.205, 17.661], [1.265, 18.595, 17.648], [5.374, 21.055, 17.649], [4.113, 23.576, 17.662], [2.963, 26.068, 17.65], [1.511, 23.577, 17.656], [5.605, 26.165, 17.65], [0.469, 2.0, 19.782], [3.108, 2.0, 19.782], [1.909, 4.493, 19.782], [0.709, 6.987, 19.782], [4.548, 4.493, 19.782], [3.348, 6.987, 19.782], [2.149, 9.481, 19.782], [0.949, 11.974, 19.782], [4.788, 9.481, 19.782], [3.588, 11.974, 19.782], [2.388, 14.468, 19.782], [1.189, 16.962, 19.782], [5.028, 14.468, 19.782], [3.828, 16.962, 19.782], [2.628, 19.455, 19.782], [1.429, 21.949, 19.782], [5.268, 19.455, 19.782], [4.068, 21.949, 19.782], [2.868, 24.443, 19.782], [1.669, 26.936, 19.782], [5.508, 24.443, 19.782], [4.308, 26.936, 19.782], [1.749, 1.168, 21.938], [4.388, 1.168, 21.938], [3.188, 3.662, 21.938], [1.989, 6.156, 21.938], [0.549, 3.662, 21.938], [4.628, 6.156, 21.938], [3.428, 8.649, 21.938], [2.229, 11.143, 21.938], [0.789, 8.649, 21.938], [4.868, 11.143, 21.938], [3.668, 13.637, 21.938], [2.468, 16.13, 21.938], [1.029, 13.637, 21.938], [5.108, 16.13, 21.938], [3.908, 18.624, 21.938], [2.708, 21.118, 21.938], [1.269, 18.624, 21.938], [5.348, 21.118, 21.938], [4.148, 23.611, 21.938], [2.948, 26.105, 21.938], [1.509, 23.611, 21.938], [5.588, 26.105, 21.938]]}, "notes_on_the_results": {"warnings": ["The ceramic's highest atom, from which the height is taken, is one N that stands 0.45 Å higher than the top of the bare face. It needn't have risen alone."]}, "run_times": ["search of a film's placings with PET-MAD (196 atoms): 237 s on 16 vCPUs (AMD EPYC).", "r²SCAN+rVV10 relaxation of a slab, 5 runs (88 to 196 atoms): 113 to 1,834 s each on 16 vCPUs (AMD EPYC, Intel Xeon)."]}